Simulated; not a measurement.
{"formula": "Al2CS", "space_group": "I-42d", "property": "point defect", "of": {"defect": "C on Al's site"}, "method": {"name": "r²SCAN supercell at one k-point, searched from several starting structures in PBEsol, corrected for its size, and set against HSE06's band edges", "program": "VASP 6.6.1, with our DFT code for the band edges and the permittivity, and pydefect 0.10.1 for the correction", "known_error": "This sort of defect wasn't checked systematically, but donors' levels deeper than 0.1 eV were 0.4 eV from measured ones on average, and anion vacancies' 0.6 eV; formation energies were 0.5 eV off for Schottky and Frenkel pairs, nearly all in halides, and a like calculation of neutral oxygen vacancies was 0.8 eV off."}, "notes": ["Charges from +1 to −1 were calculated, in a supercell of 64 atoms whose images lie 10.0 Å apart. There, at one mean-value k-point, away from Γ, VASP relaxed eleven defect structures with PBEsol, and then, with r²SCAN, the best at each charge that the defect held. A relaxation stops, often at its first step in the second functional, once it is predicted to gain under 4 meV more in the first or 8 meV in the second, and that gain is counted. One that runs out of steps may have up to 50 meV left. The size correction (after Kumagai and Oba) uses a static permittivity of 8.9 to 10.4 by axis.", "Aligned by the mean electrostatic potential, HSE06's valence-band top lies 0.47 eV below r²SCAN's, and its conduction-band bottom 0.01 eV below r²SCAN's, whose gap is 2.07 eV with the supercell's settings. Unless it is said below, a deep level stays put while those edges move, so its depth changes by that edge's shift.", "The remaining notes are on the crystal's structure and ground state.", "The gap in r²SCAN is typically 20 to 30% too narrow, by our tests."], "caution": "Some of these results are doubtful; see the notes after them.", "values": {"host_band_gap_eV": 2.52, "stable_charges": [1, 0], "further_charges_may_be_stable": true, "transition_levels": [{"charges": "+1/0", "above_valence_band_eV": null, "below_conduction_band_eV": null}], "formation_energy_with_fermi_level_at_valence_band_top_eV": {"+1": 1.75, "0": null, "-1": 6.82}, "formation_energy_with_fermi_level_in_mid_gap_eV": 3.01, "growth_for_these_energies": {"favours_the_defect": "most", "chemical_potentials_from_elements_at_0_K_eV": {"C": 0.0, "Al": -0.48}, "in_equilibrium_with": ["elemental C", "solid Al₄CS₄ from our own calculations"]}, "opposite_growth": {"chemical_potentials_from_elements_at_0_K_eV": {"C": -0.64, "Al": 0.0}, "in_equilibrium_with": ["elemental Al", "solid Al₄CS₄ from our own calculations"], "adds_to_formation_energy_eV": 1.11}, "unpaired_electrons": {"+1": 0, "0": 1}}, "structure": {"cell": {"a": 5.015, "c": 9.68}, "sites": [["Al", "8d", 0.1762, 0.25, 0.125], ["C", "4a", 0, 0, 0], ["S", "4b", 0, 0, 0.5]], "relaxed_in": "r²SCAN", "starting_structure": "a calculated one from the Open Quantum Materials Database"}, "ground_state": {"method": "r²SCAN", "program": "our DFT code", "energy_above_hull_meV_per_atom": 0, "magnetic_order": "none"}, "notes_on_the_results": {"notes": ["It isn't known whether the defect can turn negative.", "At a charge of +1, it has 2 C at 1.35 Å, where Al had 2 C at 1.95 Å and 2 S at 2.38 Å (of which 2 S are now 3.05 Å away), and lies 0.8 Å off the site. At a charge of 0 the defect has the localised electron. 39% of its orbital is on one C. The C's 2 bonds to C, of 1.35 Å, lengthen by 0.03 Å. Farther out, three Al at 2.72 to 3.32 Å move most, by 0.07 Å.", "The following capture's numbers are only for information, and aren't settled, since the energy of one of its two charges isn't. At a charge of 0 the defect can capture a hole from the valence-band top, which frees 2.04 eV. The atoms then move, by 0.9 amu^½ Å in mass-weighted distance, and give 0.35 eV to phonons, so the emission peaks at 1.69 eV. Of that relaxation, 0.11 eV is the correction for the cell's size, mostly for the ions' polarisation beyond it. The motion and its forces are only those within the cell. By the forces that set off that motion, the phonons' mean energy is 86 meV, and so the Huang–Rhys factor is 4.1. That makes the band 0.41 eV wide at half its height in the cold, and 0.42 eV at 300 K. The two states' parabolas cross 2.1 eV up, which is the classical barrier to capture without light. Any error in HSE06's gap passes into these energies.", "At a charge of 0 the electron is loosely trapped. In our tests such ones came out up to 1.1 eV deeper than in HSE06, so that charge's energy and levels aren't settled.", "These numbers aren't settled, and are only for information. With the Fermi level at the valence-band top, the formation energy came out at 3.79 eV at a charge of 0. A localised carrier's energy is from an orbital of the distorted cell without it, and moves with its band edge from r²SCAN to HSE06. Counted from the valence-band top, the runs put the level (+1/0) at 2.04 eV.", "Only the nearest neighbours are listed, so longer bonds may be left out. HSE06 often makes so wide a gap too narrow, by a few tenths of an eV or, in the widest, by over 2 eV, so levels may lie further from one edge or both than is given, and one just inside the true gap may be missed. The edges' error also passes into the formation energies of charged states, and of those with a shallow or localised carrier."]}, "run_times": {"this_property": ["Our DFT code, r²SCAN single point (8 atoms, 75 k-points): 3 s on 4 vCPUs (AMD EPYC 9R45).", "Our DFT code, HSE06 single point with band energies (8 atoms, 75 k-points, bands at 2 k-points): 16 s on 16 vCPUs (Intel Xeon).", "Our DFT code, r²SCAN single point with band energies (8 atoms, 147 k-points, bands at 4 k-points): 3 s on 4 vCPUs (AMD EPYC 9R45).", "Our DFT code, r²SCAN DFPT Γ-point phonons, permittivity and Born charges with their ground state (8 atoms, 128 k-points, further k-points of its own for the field's response): 12 s on 16 vCPUs (Intel Xeon).", "pydefect, finite-size charge corrections, 16 runs: 2 to 3 s each on 4 vCPUs, summing to 38 s.", "Its runs, timed or not, include those on the perfect crystal, and any on an element, but not those behind its hull of competing phases."]}}